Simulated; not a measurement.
{"formula": "CsMgFe2Cl8", "space_group": "P-1", "property": "Bader charges", "method": {"name": "r²SCAN+U+rVV10 (U = 2.5 eV on Fe), with Bader's analysis of the density", "program": "our DFT code", "known_error": "In our tests on over 100 crystals, our DFT code's and VASP's mean charges of an element differed by 0.01 e in the median, and by about 0.3 e at most, in perchlorates, where our DFT code's match a calculation with all the electrons."}, "notes": ["Sites are numbered by element in the order of the structure's list, and are given only where an element's atoms differ by 0.05 e or more.", "A Bader charge is not an oxidation state: in a salt it's usually smaller, and in an alloy it also counts how the atoms share the space.", "Our own script averages the atoms' charges, and gives any maximum of the density on a bond between two like atoms of a non-metal or metalloid to those atoms.", "The remaining notes are on the crystal's structure and ground state.", "In our tests on five chlorides and bromides, the gap in r²SCAN with a U was up to 1.5 eV too narrow.", "r²SCAN+U+rVV10 can choose the wrong magnetic order, or give one to a crystal that really has none.", "With a U, an order of the d orbitals can distort a crystal far more than it really does."], "caution": "The crystal's structure or ground state is in some doubt; see the notes after the results.", "values": {"mean_charges_e": {"Cs": 0.89, "Mg": 1.74, "Fe": 1.47, "Cl": -0.7}, "charges_of_unlike_sites_e": {"Fe1": 1.62, "Fe2": 1.33, "Cl1": -0.66, "Cl2": -0.77, "Cl3": -0.67, "Cl4": -0.56, "Cl5": -0.78, "Cl6": -0.72, "Cl7": -0.65, "Cl8": -0.78}, "mean_basin_volumes_Å3": {"Cs": 37.9, "Mg": 5.6, "Fe": 12.3, "Cl": 31.1}}, "structure": {"cell": {"a": 6.329, "b": 9.29, "c": 11.795, "alpha": 96.4, "beta": 97.36, "gamma": 104.02}, "sites": [["Cs", "2i", 0.1244, 0.4365, 0.1807], ["Mg", "2i", 0.2456, 0.9959, 0.2364], ["Fe", "2i", 0.1364, 0.8057, 0.5516], ["Fe", "2i", 0.3702, 0.1986, 0.9428], ["Cl", "2i", 0.0717, 0.7938, 0.3595], ["Cl", "2i", 0.1021, 0.9806, 0.8626], ["Cl", "2i", 0.1967, 0.1986, 0.3985], ["Cl", "2i", 0.2335, 0.608, 0.5958], ["Cl", "2i", 0.2699, 0.7884, 0.099], ["Cl", "2i", 0.3012, 0.4074, 0.8829], ["Cl", "2i", 0.3947, 0.0126, 0.6323], ["Cl", "2i", 0.4528, 0.193, 0.143]], "relaxed_in": "r²SCAN+U+rVV10 (U = 2.5 eV on Fe)", "starting_structure": "a calculated one from the Alexandria database"}, "ground_state": {"method": "r²SCAN+U+rVV10", "program": "our DFT code", "energy_above_hull_meV_per_atom": 79, "magnetic_order": "antiferromagnetic", "kind_of_order_is_decided_in_this_method": false}, "notes_on_the_results": {"notes": ["The basins leave out 4% of the cell, where the density is under 0.001 electrons per bohr³.", "The remaining notes are on the crystal's structure and ground state.", "The crystal's relaxation began in space group C2/m with 12 atoms in the primitive cell, and didn't keep that symmetry.", "The magnetic order is undecided, since the lowest states are too close to rank with confidence."]}, "run_times": {"this_property": ["Our DFT code, r²SCAN+U+rVV10 single point with Bader charges (48 atoms, 72 k-points, spin-polarised): 10 min on 32 vCPUs (Intel Xeon)."]}}